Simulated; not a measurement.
{"formula": "Ba3Mn2O8", "space_group": "R-3m", "property": "magnetic ordering temperature, exchange couplings and magnons", "method": {"name": "r²SCAN+U (U = 1.7 eV on Mn) fit to collinear orders' energies, with a classical Monte Carlo", "program": "The DFT code and UppASD 6.0.2", "known_error": "On oxides and fluorides with a U it was mostly too low, and came within a quarter of the measured ordering temperature for 7 of 9 in our first test but only 1 of 11 in a second, where it gave 0.1 to 2 times the measured one, and it was far too high for a ferromagnetic iodide."}, "notes": ["These values belong to the calculated collinear order, which may well not be the real one, and another order would have others.", "The couplings are from the energies of collinear orders, with the relaxed crystal held. 13 runs were made, in cells of up to 26 atoms. The k-meshes have 24 to 64 points.", "The model leaves out anisotropy, which can hold a collinear order against a small gain.", "The Curie–Weiss temperature is much rougher than an ordering temperature, and can have the wrong sign where couplings compete.", "A coupling's neighbours are the number of such pairs that an atom of its first site has, on average.", "With the same couplings, quantum spins S would have mean-field and Curie–Weiss temperatures (S + 1)/S times as large as these classical ones.", "With a U the couplings and magnons may still be too strong. Classical spins order too low, which can hide that in the temperature.", "The remaining notes are on the crystal's structure and ground state.", "In our tests on oxides, the gap in r²SCAN with a U missed measured ones by 0.5 eV on average, and was about as often too wide as too narrow.", "r²SCAN+U can choose the wrong magnetic order, or give one to a crystal that really has none."], "caution": "Some of these results are doubtful; see the notes after them.", "structure": {"cell": {"a": 5.718, "c": 21.439}, "sites": [["Ba", "3a", 0, 0, 0], ["Ba", "6c", 0, 0, 0.2069], ["Mn", "6c", 0, 0, 0.4071], ["O", "6c", 0, 0, 0.329], ["O", "18h", 0.1608, 0.8392, 0.5657]], "relaxed_in": "r²SCAN+U (U = 1.7 eV on Mn)", "starting_structure": "a measured one from the Crystallography Open Database"}, "values": {"neel_temperature_K": null, "mean_field_temperature_K": null, "curie_weiss_temperature_K": -9.3, "model_keeps_the_order": false, "magnon_bandwidth_meV": null, "mean_spins_with_what_they_induce_μB": {"Mn": 2.0}, "chief_couplings": [{"pair": "Mn–Mn", "distance_Å": 3.98, "neighbours": 1, "spins": "opposed", "J_meV": -1.33}, {"pair": "Mn–Mn", "distance_Å": 4.57, "neighbours": 3, "spins": "opposed", "J_meV": -0.08}, {"pair": "Mn–Mn", "distance_Å": 5.72, "neighbours": 6, "spins": "parallel", "J_meV": -0.07}, {"pair": "Mn–Mn", "distance_Å": 6.97, "neighbours": 6, "spins": "opposed", "J_meV": -0.05}, {"pair": "Mn–Mn", "distance_Å": 7.32, "neighbours": 3, "spins": "opposed", "J_meV": 0.0}, {"pair": "Mn–Mn", "distance_Å": 7.87, "neighbours": 6, "spins": "parallel", "J_meV": -0.02}]}, "measured": ["Measurements find no magnetic order, down to 20 mK, by heat capacity and torque magnetometry, on single crystals (with a singlet ground state of spin dimers; Samulon et al., arXiv:0803.3830, 2008)."], "ground_state": {"method": "r²SCAN+U", "program": "dft", "energy_above_hull_meV_per_atom": 0, "magnetic_order": "antiferromagnetic"}, "notes_on_the_results": {"notes": ["They are fitted to E = −Σ J e·e over pairs of unit vectors, so a positive J favours parallel spins. There are 6 couplings, out to 7.9 Å, which take in those of longer bonds. The fit misses the energies by 0.00 meV per spin, where those energies span 1.9 meV per spin.", "All of one atom's couplings add up to: Mn +1.34 meV. In such a sum each counts as positive where it favours this order. In the model, parallel spins lie 1.9 meV per spin above this order, with the structure held.", "Cooled in UppASD, the model ends in a spiral or canted state, 0.04 meV per spin below this order. That gain is 5.9% of the cooled state's energy. In that state the Mn–Mn pairs at 5.72 Å that are parallel in this order have a mean cosine of −0.33, and the Mn–Mn pairs at 6.97 Å that are opposed in this order have a mean cosine of +0.33.", "In a classical Monte Carlo (UppASD) the cooled state orders at 0.27 K, against 5.5 K in mean field. Since that state isn't the collinear order that was calculated, neither of its temperatures is given as a value. Many other orders have almost the same energy, and the order in which the simulated sample began may only be frozen in, so the Monte Carlo's figure is an upper bound."]}, "run_times": {"this_property": ["r²SCAN+U single point, 6 runs (spin-polarised): from 18 s (13 atoms, 4×4×4 k-mesh) to 77 s (26 atoms, 32 k-points) on 4 vCPUs (AMD EPYC), summing to 3.9 min.", "r²SCAN+U single point, 7 runs (26 atoms, spin-polarised): from 13 s (24 k-points) to 35 s (30 k-points) on 16 vCPUs (AMD EPYC), summing to 2.0 min.", "UppASD, classical Heisenberg Monte Carlo temperature scan with the model's ground state (2 spins and 25 couplings per cell, supercells of some thousands of spins): 29 s on 16 vCPUs (AMD EPYC).", "Together these used 55 vCPU-minutes."]}}